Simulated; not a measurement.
{"formula": "NaAgMgBr4", "space_group": "Imma", "property": "band gap", "method": {"name": "HSE06, without phonons or spin–orbit coupling, but for the values that name the coupling", "program": "dft", "known_error": "In our tests on 80 compounds of Cu or Ag, HSE06 missed the measured gap by 0.35 eV on average, and was usually too narrow."}, "values": {"band_gap_eV": 3.9, "gap_type": "direct", "valence_top_at": "Γ", "conduction_bottom_at": "Γ", "least_direct_gap_eV": 3.9, "band_gap_with_spin_orbit_eV": 3.84}, "structure": {"cell": {"a": 8.09, "b": 8.024, "c": 11.829}, "sites": [["Na", "4a", 0, 0, 0], ["Ag", "4e", 0, 0.25, 0.6138], ["Mg", "4c", 0.25, 0.25, 0.25], ["Br", "8h", 0, 0.0197, 0.2482], ["Br", "8i", 0.2449, 0.25, 0.0284]], "relaxed_in": "r²SCAN+rVV10", "starting_structure": "a calculated one from the Alexandria database"}, "ground_state": {"method": "r²SCAN+rVV10", "program": "dft", "energy_above_hull_meV_per_atom": 43, "band_gap_eV": 3.13, "magnetic_order": "none"}, "notes_on_the_results": {"notes": ["The gap with spin–orbit coupling is HSE06's, less the 0.06 eV that the coupling takes from the gap in r²SCAN on this structure."]}, "run_times": {"this_property": ["HSE06 single point with band energies (14 atoms, 16 k-points, bands at 3 k-points): 19 s on 16 vCPUs (Intel Xeon).", "r²SCAN single point, 2 runs (14 atoms): 13 s (3×3×3 k-mesh) and 25 s (5×5×5 k-mesh) on 4 vCPUs (Intel Xeon).", "r²SCAN single point with band energies (14 atoms, 3×3×3 k-mesh, bands at 55 k-points): 8 s on 16 vCPUs (Intel Xeon).", "r²SCAN single point with band energies (14 atoms, 3×3×3 k-mesh, bands at 4 k-points): 13 s on 4 vCPUs (Intel Xeon).", "r²SCAN+SOC single point with band energies (14 atoms, 3×3×3 k-mesh, with a search for the band edges over many further k-points): 18 s on 16 vCPUs (Intel Xeon).", "Together these used 15 vCPU-minutes.", "Of these, the runs added for a study of the band edges with spin–orbit coupling (methods run: r²SCAN, r²SCAN+SOC) used 10 vCPU-minutes.", "A calculation may also rest on runs that weren't added for it."]}}